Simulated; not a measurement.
{"film": "IrAl", "face": "IrAl(110)", "precursor": "Ir(acac)(CO)2", "co_reactants": ["Al(CH3)3", "H2"], "abbreviations": {"Hacac": "acetylacetone (enol), C5H8O2", "acac": "acetylacetonate, C5H7O2"}, "about": "A calculated cycle of thermal atomic layer deposition (ALD), in growth on one face of the film itself, so it says nothing of nucleation on another material. Its values are calculated, and use a measurement only where they say so. The precursor and the process may never have been tried, and volatility wasn't calculated. * marks an adsorbed species, (g) a gas and (s) a solid. Formulas show which atoms are joined, and no multiple bonds.", "caveat": "In rev-vdW-DF2's tests of this slab with Cl, CO and an adatom, a finer k-mesh than the energies' moved an energy of adsorption by up to 0.04 eV (2.2%), a wider cell (where the site was the same) by 0.02 eV (1.0%), and more held layers by 0.08 eV (4.1%), where the percentages are of those energies' mean size.", "series": ["Thermal ALD on IrAl(110) with Al(CH3)3 and then H2, in which the metal's precursor changes", "Thermal ALD on IrAl(110) from Ir(acac)(CO)2, in which the co-reactant changes", "Thermal ALD from Ir(acac)(CO)2 and Al(CH3)3 and then H2, in which the film or its face changes"], "conditions": "Ir(acac)(CO)2 at 10 Pa for 2 s, then Al(CH3)3 at 100 Pa for 10 s, then H2 at 100 Pa for 10 s, each followed by 5 s in vacuum. Single Al(CH3)3 units are in equilibrium with larger molecules, which are taken to land as such units with no barrier.", "method": {"slab": "The slab was cut from the crystal at rev-vdW-DF2's lattice (a = 3.006 Å), and is 6.5 Å thick, with its lowest 50% of atoms held and Al and Ir outermost. In rev-vdW-DF2 it had the lowest surface energy, by only 1 to 3%, of 8 endings of 5 low-index faces that aren't polar, each in its smallest cell, at chemical potentials midway between those of the film's equilibria with its two neighbouring solids.", "dft": "Plane-wave PAW DFT in our DFT code. Each adsorbed fragment and each step was calculated alone on a slab about 11 to 14 Å wide. Learned potentials proposed poses and paths, and rev-vdW-DF2 gave the structures and the adsorbates' harmonic vibrations. r²SCAN+rVV10, optB88-vdW and RPBE are single points on those. optB88-vdW is close kin to rev-vdW-DF2, so their agreement shows little. RPBE has no dispersion, and can leave a molecule unbound on those structures, which acts as a false barrier to its landing, so its kinetics means little for bulky precursors.", "network": "The steps were listed by rule: the loss of each ligand, the scissions of small fragments, chosen transfers of H and of ligands, and the ways to volatile products. A step outside that list may be faster. A metal complex or silane that any of our cycles doses is taken only in the pose in which it lands, even where a step makes it on the face. Some have a form that is lower by 0.2 to about 2 eV, so such a step can be far too slow. A larger ligand breaks down only by the one or two routes that a rough search with the learned potential PET-MAD found easiest, and takes H in one order. That choice matters: for one Ru precursor, adding other cycles' carbon fragments cut the growth 7 to 600 times, and the precursor's own deposition thousands of times. The co-reactant by itself runs on all this cycle's steps, which depend on the precursor's ligands, so its own deposit, and whether growth counts as self-limited, can differ greatly between cycles on one face.", "rates": "Harmonic transition-state theory, on the adsorbates' own modes less a saddle's lowest, with those under 50 cm⁻¹ raised to that, and ideal gases with their full entropy. There's no tunnelling, and equivalent paths count once. Diffusion and a molecule's landing in its adsorbed state are assumed to have no barrier. An atom joins or leaves a solid, with no barrier, as a bare adatom. On a flat face a lone one usually lies well above the solid, so the last ligand may leave more easily at a real step or island. A metal atom can also do so with one of the face's O, as at a kink, and in a further run with one halogen. Either can give etching, which may or may not be real. Where DFT's layers of a compound film's own elements, or of Al or Zn, gather into islands, atoms also pass straight between those and the solids, which can speed etching as well as growth, though a step's values are a lone adatom's. Other atoms first have to leave theirs.", "simulation": "Our own mean-field rate equations, with 15 sites a nm² and nothing fitted to measurements, ran from the clean face for up to 100 cycles. Residues can go on building up for thousands, so even a growth that isn't marked as still changing may later fall, or stop. By-products never return, one with a metal, Si or B but no C or H leaves no faster than its vapour pressure in that functional allows (where it isn't also a reactant, and the calculated solids and 100 Pa of O2 can make it up; RPBE's is often many powers of ten above the others', and can give false etching), and the face keeps its structure. In a cycle, residues stay on top and block the face, and a solid that their chemical potentials favour is only noted. The precursor was also run by itself, on the steps that all its cycles on this face share, and once more with its metal's carbides, nitrides, oxides and phosphides free to grow and one atomic layer of the film within reach. Any carbon of its own can also become graphite, with no barrier, in a third such run, and in no other. In those three its own O, and its N except on a nitride, are crowded as its other fragments are. No other solid has a surface of its own, so the model can miss the growth of an oxide that ends a real window. The cycles ended sooner only where they repeated exactly, or were very slow to integrate. Any others are marked as still changing if their deposit varied by over 5% plus 0.005 atoms a nm² in the last 30, unless they swing. A swing's mean can depend on the time steps. The metal and each calculated compound of the film's two elements can grow, with no barrier to nucleation or to mixing, though a bare metal atom reaches a compound only through its pure solid, and one atomic layer of the earlier film can react in each cycle, or in the whole of a reactant's run by itself. Many windows rest on that depth. Bare foreign adatoms that are under 1e-20 a site name no solid, unless the face also holds islands of them, or bare carbon chains.", "crowding": "A fragment's binding weakens as in DFT's layers of it, or of one with the same two or more atoms other than H, and steeply beyond the densest, which a small cell can make too sharp for a large ligand. Any other, and NH3, is raised by the layer's spreading pressure times its van der Waals footprint, and if it's volatile by at most its binding. Any attraction in DFT's layers is left out, unless single atoms gather into islands. A gas with a calculated vapour pressure counts as volatile above 1e-4 Pa, a sharp switch that can itself start or stop the growth. Only this cycle's own layers lend their curves, so another cycle on this face may crowd the same fragment differently. A molecule that may lie on top of the layer takes almost no room, so one that evaporates slowly can pile up past a layer. A metal complex's saddle is raised as its reactants are, and any other by the mean of its two sides. There are no hydrogen bonds between unlike species, so NH3 and H2O are hindered too much. In 5678 of our rev-vdW-DF2 calculations of a fragment or a saddle in a layer of another, made after this rule was chosen, the mean rise was 0.52 eV, and 0.80 eV by this rule, whose mean error was 0.50 eV (77% of the rises' mean size). 40% of those layers were of O, CO, Cl or F, and 75% on pure metals. A full layer can jam, since a step's products need their whole size in it, which can give a false lack of growth. Growth can be very sensitive to those sizes: making one residue 7% smaller cut one cycle's a hundredfold, and giving fragments that differ only in H their own sizes, in place of one, moved some onsets by over 200 K, in several functionals alike. The model also assumes that H crowds only H, that bare metal atoms crowd only each other, that a co-reactant's own O, N, halogen, Si, B, Al or Zn species crowd only each other (but for O beside a halide or oxide precursor), and that all the rest crowd each other. In DFT's layers those groups do crowd each other. The assumption stands in for a real layer's defects and for reactions on top of it, so the groups' amounts can add up to more than a real face holds. One further run has a single group. Where a layer was calculated in two cells, and its lone fragment binds more strongly in the wider one than in the narrower, that gain is left out, as is any smaller repulsion."}, "checks_against_measurements": ["This model missed our pass mark against published processes (70% of each outcome right, and temperatures within 50 K, better than guessing their median and 75% in order). So did an earlier version, whose cases guided its changes. It ran at its own doses, on flat faces, and is fitted to no case, but wasn't built blind to any. Growth counted, self-limited or not, at any temperature that the paper tried, unless one foreign solid stayed favoured. The figures are rev-vdW-DF2's. Its new cases are too few for a pass. Of 6 processes that grew the metal, it grew it in 3, but all of those are just old cases with one more dose. In 6 that grew an oxide or a nitride, it grew no metal, but nothing else either. For 7 precursors, its temperatures of decomposition were a mean 219 K from the published ones (42% of the absolute temperature; +162 K with its sign), or 120 K (23%; +40 K) if their carbon can become graphite, against 85 K for guessing their median. Many of the published ones are only upper bounds, and one is disputed. On the old cases, which are no test of the changes, it grew the metal in 19 of the 24 that did (RPBE in 4, and rev-vdW-DF2 in 2 if every adsorbate crowds every other), and wrongly in 3 of the 11 that didn't. It was off by 78 K (16%; +58 K) in 18 lowest reported temperatures of growth, against 47 K for guessing, and by 267 K (50%; +255 K) in 8 of decomposition, or 126 K (24%; +37 K) with graphite, against 86 K. Temperatures outside 50 to 650 °C count as those ends, and without graphite 9 of the 15 precursors didn't decompose below 650 °C. Most of the processes that grew the metal burn the ligands of Ru, Rh or Ir, and none confirms the model's growth from a chloride, or of a silicide or an aluminide.", "Against the tabulated enthalpies of 26 whole reactions of 12 precursors (halides, carbonyls and RuO₄), for each molecule of precursor, the mean absolute error was 1.57 eV (47% of the mean size) in rev-vdW-DF2, 1.59 (47%) in r²SCAN+rVV10, 1.94 (57%) in optB88-vdW and 1.76 (52%) in RPBE. Every one was too far uphill in every method, so the methods' spread doesn't show this error. VASP repeated three of them in all but RPBE, and was a further 0.05 to 0.36 eV uphill (2% to 13% of the error). In rev-vdW-DF2, 93 differences between them of over 0.3 eV (5.1 on average) were 15% off, and 95% had the right sign. So rev-vdW-DF2 missed our pass mark (0.5 eV and 15%). For 3 that burn two precursors' ligands, the mean absolute error was 5.53 eV (8.9% of the mean size) in rev-vdW-DF2, 4.46 (7.1%) in r²SCAN+rVV10, 5.67 (9.1%) in optB88-vdW and 4.88 (7.8%) in RPBE. So rev-vdW-DF2 missed our pass mark (the same).", "Against 15 barriers of small molecules on Ru, Rh, Ir and NiAl, derived from measurements (three are those of functionals that match molecular beams, one of them RPBE), the mean absolute error was 0.41 eV (46% of the mean size) in rev-vdW-DF2, 0.50 (55%) in r²SCAN+rVV10, 0.35 (39%) in optB88-vdW and 0.16 (18%) in RPBE. On average rev-vdW-DF2 put the 7 from the gas 0.56 eV (77%) too low, the 5 splittings on the surface 0.29 eV (31%) too low and the 3 recombinations 0.28 eV (22%) too high. In rev-vdW-DF2, 29 differences between them of over 0.2 eV (0.87 on average) were 58% off, and 86% had the right sign. So rev-vdW-DF2 missed our pass mark (0.2 eV and 25%, with differences under 50% off and 85% right in sign). RPBE met it. Trends between faces are barely tested. No measured case had a halogen, a precursor or a large ligand, or was on Mo or a silicide.", "Against 9 binding energies of H, O and small molecules on Ru, Rh and Ir, derived from measurements, the mean absolute error was 0.33 eV (29% of the mean size) in rev-vdW-DF2, 0.49 (43%) in r²SCAN+rVV10, 0.33 (29%) in optB88-vdW and 0.29 (25%) in RPBE. In rev-vdW-DF2, all of them were too strong. RPBE's error is mostly that of NH₃ and two alkanes, which it binds too weakly or not at all. In rev-vdW-DF2, 7 differences between them of over 0.2 eV (0.61 on average) were 25% off, and 100% had the right sign. So rev-vdW-DF2 missed our pass mark (0.2 eV and 25%, with differences under 50% off and 85% right in sign). Trends between faces are barely tested. No measured case had a halogen, a precursor or a large ligand, or was on Mo or a compound."], "this_network": {"fragments": 77, "steps": {"with a saddle": 108, "with no saddle on their lowest proposed path": 1, "with an estimated top": 2, "left out for want of a value": 1}, "layers": 14, "left_out": ["AlH2(acac)* → AlH2* + acac*"]}, "how_steps_are_given": "Each functional's list is the reaction energy and the barrier (electronic, in eV), and log10 of the rate constant per second at 200, 300 and 400 °C. All are for the bare face, and count from reactants that lie apart, so crowding changes them. A rate is the constant times each reactant's coverage, and a landing's is for one site at its dose's pressure. The bonds and the prefactor are rev-vdW-DF2's, and the prefactor goes with the electronic barrier at 300 °C. The lists of fastest steps rank only scissions, chosen transfers and desorption, and not additions or most other reverse steps, which may be faster.", "cycle": {"simulation": "rev-vdW-DF2's at 275 °C", "outcome": "growth, off the film's composition, with solid C favoured; the co-reactant by itself, from the clean face, goes on depositing its own metal", "its last cycle's balance for each Ir atom, to two figures, without traces but with side reactions, which an endless supply of gas can make huge": "Ir(acac)(CO)2(g) + 3.8 Al(CH3)3(g) → 0.013 Ir2Al9(s) + 0.95 IrAl3(s) + 0.81 AlH2(acac)(g) + 0.19 CH3CHCHCCH(g) + 0.21 CH3CHCH2(g) + 0.1 CH3CCH(g) + 3.5 C2H2(g) + 2.3 CO(g) + 5.7 H2(g) + 3.2 CH4(g)", "doubt": "For its gases to leave at 275 °C, the model's crowding has to weaken their binding: AlH2(acac)'s by at least 1.6 eV. On a real face they may stay, or react in another way.", "route": "One closed route along that cycle's net flows, for one unit of IrAl3. Others run beside it, so its net reaction needn't be the balance. On balance this route takes up no H2.", "net": {"reaction": "Ir(acac)(CO)2(g) + 4 Al(CH3)3(g) → IrAl3(s) + AlH2(acac)(g) + 4 C2H2(g) + 2 CO(g) + 5 H2(g) + 4 CH4(g)", "electronic energy, and free energy at 200, 300 and 400 °C with each gas at 1 bar, in eV": {"rev-vdW-DF2": [7.38, 0.28, -0.92, -2.13], "r²SCAN+rVV10": [8.09, 1.0, -0.21, -1.41], "optB88-vdW": [7.53, 0.44, -0.77, -1.98], "RPBE": [7.37, 0.27, -0.93, -2.14]}, "agreement": "The functionals agree on the sign at 300 °C, where they differ by up to 0.72 eV, or 102% of its mean size.", "by_other_methods": {"about": "Enthalpy at 298 K, partly from measurement. The gases and the solid's free atoms are in each method, in Gaussians, with rev-vdW-DF2's vibrations. The atoms condense by their elements' measured enthalpies of sublimation (CRC Handbook, 2000), and a compound forms from its elements in rev-vdW-DF2. It has no spin–orbit coupling, whose lowering of a heavy atom would put deposition further downhill. No rate or simulation uses it. Against the tabulated enthalpies of 12 reductions of gaseous halides and oxides by H₂, the mean absolute error was 0.46 eV (20% of the mean size) in ωB97M-V, 0.55 (23%) in ωB97M(2) and 0.35 (15%) in CCSD(T). So ωB97M-V missed our pass mark (0.5 eV and 15%). On the 26 reactions by which the slabs' methods were checked, the mean absolute error was 0.72 eV (21% of the mean size) in ωB97M-V, 0.85 (25%) in ωB97M(2) and 0.32 (9.4%) in CCSD(T). On the 3 that burn ligands, the mean absolute error was 1.68 eV (2.7% of the mean size) in ωB97M-V, 1.68 (2.7%) in ωB97M(2) and 0.32 (2.1%) in CCSD(T) (on the 1 that gave a value). No scored case had Rh or Ir.", "enthalpy_at_25_°C_eV": {"CCSD(T)": 5.73, "ωB97M-V": 6.34, "ωB97M(2)": 6.72}}}, "doses": [{"dose": "Ir(acac)(CO)2", "sum": "Ir(acac)(CO)2(g) + 4 Al* → IrAl3(s) + Al(acac)* + 2 CO(g)", "steps": [{"step": "Ir(acac)(CO)2(g) → Ir(acac)(CO)2*", "rev-vdW-DF2": [-2.72, 0.0, 3.6, 3.6, 3.6], "r²SCAN+rVV10": [-3.15, 0.0, 3.6, 3.6, 3.6], "optB88-vdW": [-2.68, 0.0, 3.6, 3.6, 3.6], "RPBE": [-0.92, 0.0, 3.6, 3.6, 3.6]}, {"step": "Ir(acac)(CO)2* → Ir(acac)(CO)* + CO*", "rev-vdW-DF2": [-0.54, 0.53, 7.5, 8.5, 9.2], "r²SCAN+rVV10": [-0.71, 0.53, 7.5, 8.5, 9.2], "optB88-vdW": [-0.46, 0.49, 7.9, 8.8, 9.5], "RPBE": [-0.02, 0.42, 8.6, 9.4, 10.0], "bonds_at_the_saddle": "Ir–C 3.19 Å", "log10_prefactor": 13.1}, {"step": "Ir(acac)(CO)* → Ir(CO)* + acac*", "rev-vdW-DF2": [0.06, 0.86, 5.6, 7.2, 8.3], "r²SCAN+rVV10": [0.21, 1.08, 3.3, 5.3, 6.7], "optB88-vdW": [-0.01, 0.71, 7.3, 8.6, 9.5], "RPBE": [-0.08, 0.28, 11.8, 12.3, 12.7], "bonds_at_the_saddle": "Ir–O 3.54 Å", "log10_prefactor": 14.8}, {"step": "Al* + acac* → Al(acac)*", "rev-vdW-DF2": [-1.41, 3.2, 5.1, 6.5], "r²SCAN+rVV10": [-1.5, 1.2, 1.6, 3.9, 5.4], "optB88-vdW": [-1.55, 0.95, 4.2, 6.0, 7.3], "RPBE": [-2.44, 0.68, 7.1, 8.4, 9.3], "bonds_at_the_saddle": "Al–O 3.12 Å", "log10_prefactor": 14.4}, {"step": "Ir(CO)* → Ir* + CO*", "rev-vdW-DF2": [0.16, 0.66, 5.6, 6.8, 7.7], "r²SCAN+rVV10": [0.14, 0.62, 6.0, 7.2, 8.0], "optB88-vdW": [0.18, 0.73, 4.9, 6.2, 7.2], "RPBE": [0.21, 0.85, 3.6, 5.1, 6.2], "bonds_at_the_saddle": "Ir–C 2.38 Å", "log10_prefactor": 12.6}, {"step": "CO* → CO(g)", "times": "2", "rev-vdW-DF2": [2.19, 2.19, -6.7, -2.8, -0.1], "r²SCAN+rVV10": [2.42, 2.42, -9.0, -4.7, -1.7], "optB88-vdW": [2.11, 2.11, -5.8, -2.0, 0.6], "RPBE": [1.85, 1.85, -3.1, 0.2, 2.5], "log10_prefactor": 16.5}, {"step": "Ir* → Ir(s)", "reaction_energy_eV": {"rev-vdW-DF2": -1.71, "r²SCAN+rVV10": -1.82, "optB88-vdW": -1.55, "RPBE": -1.53}}, {"step": "1/3 Ir(s) + Al* → 1/3 IrAl3(s)", "times": "3", "reaction_energy_eV": {"rev-vdW-DF2": 0.01, "r²SCAN+rVV10": -0.05, "optB88-vdW": 0.0, "RPBE": -0.2}}]}, {"dose": "Al(CH3)3", "sum": "Al(acac)* + 4 Al(CH3)3(g) → AlH2(acac)(g) + 4 Al(CH3)* + 4 C2H2(g) + 7 H2(g)", "steps": [{"step": "Al(CH3)3(g) → Al(CH3)3*", "times": "4", "rev-vdW-DF2": [-1.81, 0.0, 5.0, 4.9, 4.9], "r²SCAN+rVV10": [-2.07, 0.0, 5.0, 4.9, 4.9], "optB88-vdW": [-1.77, 0.0, 5.0, 4.9, 4.9], "RPBE": [-0.77, 0.0, 5.0, 4.9, 4.9]}, {"step": "Al(CH3)3* → Al(CH3)2* + CH3*", "times": "4", "note": "Its lowest proposed path had no saddle. Any further barrier is the height of a pose on that path over the lowest one.", "rev-vdW-DF2": [-0.26, 0.0, 13.0, 13.1, 13.1], "r²SCAN+rVV10": [-0.34, 0.0, 13.0, 13.1, 13.1], "optB88-vdW": [-0.17, 0.0, 13.0, 13.1, 13.1], "RPBE": [-0.28, 0.0, 13.0, 13.1, 13.1], "log10_prefactor": 13.1}, {"step": "Al(CH3)2* → Al(CH3)* + CH3*", "times": "4", "rev-vdW-DF2": [-0.39, 0.22, 11.0, 11.3, 11.6], "r²SCAN+rVV10": [-0.37, 0.15, 11.7, 11.9, 12.1], "optB88-vdW": [-0.41, 0.28, 10.4, 10.8, 11.1], "RPBE": [-0.46, 0.29, 10.2, 10.7, 11.0], "bonds_at_the_saddle": "Al–C 3.54 Å", "log10_prefactor": 13.2}, {"step": "CH3* → CH2* + H*", "times": "8", "rev-vdW-DF2": [-0.05, 0.48, 8.1, 8.8, 9.3], "r²SCAN+rVV10": [-0.17, 0.39, 9.1, 9.6, 10.0], "optB88-vdW": [0.07, 0.62, 6.6, 7.6, 8.2], "RPBE": [0.08, 0.59, 7.0, 7.8, 8.5], "bonds_at_the_saddle": "C–H 1.55 Å", "log10_prefactor": 13.0}, {"step": "CH2* → CH* + H*", "times": "8", "rev-vdW-DF2": [-0.15, 0.59, 7.9, 8.8, 9.5], "r²SCAN+rVV10": [-0.21, 0.63, 7.5, 8.5, 9.2], "optB88-vdW": [-0.09, 0.59, 7.9, 8.8, 9.5], "RPBE": [-0.16, 0.7, 6.7, 7.9, 8.7], "bonds_at_the_saddle": "C–H 1.48 Å", "log10_prefactor": 14.0}, {"step": "Al(acac)* + H* → AlH(acac)*", "rev-vdW-DF2": [0.04, 0.22, 10.9, 11.2, 11.5], "r²SCAN+rVV10": [0.0, 0.21, 11.0, 11.4, 11.6], "optB88-vdW": [0.04, 0.25, 10.6, 11.0, 11.3], "RPBE": [0.04, 0.25, 10.5, 11.0, 11.2], "bonds_at_the_saddle": "Al–H 3.02 Å", "log10_prefactor": 13.2}, {"step": "AlH(acac)* + H* → AlH2(acac)*", "rev-vdW-DF2": [0.17, 0.33, 9.4, 10.0, 10.4], "r²SCAN+rVV10": [0.13, 0.31, 9.6, 10.1, 10.5], "optB88-vdW": [0.17, 0.36, 9.1, 9.7, 10.1], "RPBE": [0.17, 0.36, 9.1, 9.7, 10.1], "bonds_at_the_saddle": "Al–H 2.80 Å", "log10_prefactor": 12.9}, {"step": "AlH2(acac)* → AlH2(acac)(g)", "rev-vdW-DF2": [3.68, 3.68, -20.6, -13.9, -9.3], "r²SCAN+rVV10": [4.31, 4.31, -27.2, -19.4, -13.9], "optB88-vdW": [3.53, 3.53, -19.0, -12.6, -8.1], "RPBE": [2.8, 2.8, -11.2, -6.2, -2.7], "log10_prefactor": 18.5}, {"step": "2 CH* → C2H2*", "times": "4", "rev-vdW-DF2": [-1.17, 0.81, 3.3, 4.8, 5.9], "r²SCAN+rVV10": [-1.2, 0.86, 2.7, 4.4, 5.5], "optB88-vdW": [-1.25, 0.73, 4.1, 5.5, 6.5], "RPBE": [0.98, 1.5, 3.4, 4.7], "bonds_at_the_saddle": "C–C 2.18 Å", "log10_prefactor": 12.0}, {"step": "C2H2* → C2H2(g)", "times": "4", "rev-vdW-DF2": [2.75, 2.75, -11.4, -6.5, -3.0], "r²SCAN+rVV10": [3.1, 3.1, -15.1, -9.5, -5.6], "optB88-vdW": [2.6, 2.6, -9.8, -5.1, -1.8], "RPBE": [2.08, 2.08, -4.2, -0.5, 2.1], "log10_prefactor": 17.7}, {"step": "2 H* → H2*, with no saddle by assumption", "times": "7", "note": "Many starts of H2* fell apart as they relaxed on the learned potential PET-MAD, so the simulation lets it split and rejoin with no saddle, beside any path that has one. DFT didn't test that.", "reaction_energy_eV": {"rev-vdW-DF2": 1.2, "r²SCAN+rVV10": 1.43, "optB88-vdW": 1.09, "RPBE": 1.04}}, {"step": "H2* → H2(g)", "times": "7", "rev-vdW-DF2": [0.04, 0.04, 11.7, 11.6, 11.5], "r²SCAN+rVV10": [0.04, 0.04, 11.7, 11.6, 11.5], "optB88-vdW": [0.06, 0.06, 11.5, 11.5, 11.4], "RPBE": [-0.01, 0.0, 12.2, 12.0, 11.9], "log10_prefactor": 11.9}]}, {"dose": "H2", "sum": "4 Al(CH3)* + 2 H2(g) → 4 Al* + 4 CH4(g)", "steps": [{"step": "H2(g) → H2*", "times": "2", "rev-vdW-DF2": [-0.04, 0.0, 5.8, 5.7, 5.7], "r²SCAN+rVV10": [-0.04, 0.0, 5.8, 5.7, 5.7], "optB88-vdW": [-0.06, 0.0, 5.8, 5.7, 5.7], "RPBE": [0.01, 0.01, 5.8, 5.7, 5.7]}, {"step": "H2* → 2 H*, with no saddle by assumption", "times": "2", "note": "Many starts of H2* fell apart as they relaxed on the learned potential PET-MAD, so the simulation lets it split and rejoin with no saddle, beside any path that has one. DFT didn't test that.", "reaction_energy_eV": {"rev-vdW-DF2": -1.2, "r²SCAN+rVV10": -1.43, "optB88-vdW": -1.09, "RPBE": -1.04}}, {"step": "Al(CH3)* + H* → AlH(CH3)*", "times": "4", "rev-vdW-DF2": [0.08, 0.24, 10.6, 11.0, 11.3], "r²SCAN+rVV10": [0.05, 0.23, 10.7, 11.1, 11.4], "optB88-vdW": [0.09, 0.27, 10.3, 10.7, 11.0], "RPBE": [0.07, 0.24, 10.6, 11.0, 11.3], "bonds_at_the_saddle": "Al–H 2.97 Å", "log10_prefactor": 13.1}, {"step": "AlH(CH3)* → AlH* + CH3*", "times": "4", "rev-vdW-DF2": [0.85, 1.44, -3.4, -0.8, 1.0], "r²SCAN+rVV10": [1.0, 1.5, -4.1, -1.4, 0.5], "optB88-vdW": [0.81, 1.48, -3.8, -1.2, 0.7], "RPBE": [1.03, 1.73, -6.5, -3.4, -1.2], "bonds_at_the_saddle": "Al–C 3.54 Å", "log10_prefactor": 11.8}, {"step": "AlH* → Al* + H*", "times": "4", "note": "Its top isn't a converged saddle, but is held where a learned potential's was.", "rev-vdW-DF2": [-0.11, 0.35, 9.6, 10.2, 10.7], "r²SCAN+rVV10": [-0.11, 0.36, 9.4, 10.1, 10.6], "optB88-vdW": [-0.04, 0.44, 8.6, 9.4, 10.0], "RPBE": [0.02, 0.48, 8.2, 9.1, 9.7], "log10_prefactor": 13.3}, {"step": "CH3* + H* → CH4*", "times": "4", "rev-vdW-DF2": [0.08, 0.73, 4.5, 5.8, 6.8], "r²SCAN+rVV10": [0.18, 0.71, 4.7, 6.0, 6.9], "optB88-vdW": [0.0, 0.77, 4.1, 5.5, 6.5], "RPBE": [-0.23, 0.7, 4.7, 6.1, 7.0], "bonds_at_the_saddle": "C–H 1.48 Å", "log10_prefactor": 12.3}, {"step": "CH4* → CH4(g)", "times": "4", "rev-vdW-DF2": [0.12, 0.12, 11.6, 11.6, 11.6], "r²SCAN+rVV10": [0.14, 0.14, 11.4, 11.5, 11.5], "optB88-vdW": [0.16, 0.16, 11.3, 11.3, 11.4], "RPBE": [-0.05, 0.0, 13.0, 13.1, 12.9], "log10_prefactor": 12.7}]}]}, "competing_reactions": {"fastest_steps_of_each_reactant_and_ligand": {"Ir(acac)(CO)2*": [{"step": "Ir(acac)(CO)2* → Ir(acac)(CO)* + CO*", "values": "as above"}, {"step": "Ir(acac)(CO)2* → Ir(CH3C(O)CHC(CH2)O)(CO)2* + H*", "rev-vdW-DF2": [-0.55, 0.75, 5.4, 6.5, 7.2], "r²SCAN+rVV10": [-0.6, 0.77, 5.2, 6.3, 7.1], "optB88-vdW": [-0.47, 0.84, 4.5, 5.7, 6.6], "RPBE": [0.13, 1.39, -1.4, 0.8, 2.4], "bonds_at_the_saddle": "C–H 1.51 Å", "log10_prefactor": 13.1}, {"step": "Ir(acac)(CO)2* → Ir(CO)2* + acac*", "note": "Its top is the highest of several saddles.", "rev-vdW-DF2": [-0.51, 0.95, 1.7, 3.4, 4.6], "r²SCAN+rVV10": [-0.5, 1.06, 0.6, 2.5, 3.8], "optB88-vdW": [-0.51, 0.9, 2.3, 3.9, 5.0], "RPBE": [-0.12, 1.48, -4.0, -1.3, 0.6], "bonds_at_the_saddle": "Ir–O 2.10 Å", "log10_prefactor": 11.8}, {"step": "Ir(acac)(CO)2* → Ir(acac)(CO)2(g)", "rev-vdW-DF2": [2.72, 2.72, -9.5, -4.6, -1.1], "r²SCAN+rVV10": [3.15, 3.15, -14.1, -8.4, -4.4], "optB88-vdW": [2.68, 2.68, -9.1, -4.2, -0.8], "RPBE": [0.92, 0.92, 9.6, 11.2, 12.3], "log10_prefactor": 19.3}], "Al(CH3)3*": [{"step": "Al(CH3)3* → Al(CH3)2* + CH3*", "values": "as above"}, {"step": "Al(CH3)3* → Al(CH3)3(g)", "rev-vdW-DF2": [1.81, 1.81, -1.0, 2.1, 4.3], "r²SCAN+rVV10": [2.07, 2.07, -3.7, -0.1, 2.4], "optB88-vdW": [1.77, 1.77, -0.5, 2.5, 4.7], "RPBE": [0.77, 0.77, 10.0, 11.3, 12.1], "log10_prefactor": 18.1}], "H2*": [{"step": "H2* → 2 H*, with no saddle by assumption", "values": "as above"}, {"step": "H2* → H2(g)", "values": "as above"}, {"step": "H2* → 2 H*", "rev-vdW-DF2": [-1.2, 0.11, 10.2, 10.4, 10.5], "r²SCAN+rVV10": [-1.43, 0.03, 11.0, 11.0, 11.1], "optB88-vdW": [-1.09, 0.13, 10.0, 10.2, 10.3], "RPBE": [-1.04, 0.21, 9.1, 9.5, 9.8], "bonds_at_the_saddle": "H–H 0.77 Å", "log10_prefactor": 11.3}], "acac*": [{"step": "acac* → CH3CCHC(CH3)O* + O*", "rev-vdW-DF2": [-0.26, 0.33, 9.6, 10.2, 10.6], "r²SCAN+rVV10": [-0.3, 0.38, 9.1, 9.8, 10.2], "optB88-vdW": [-0.31, 0.25, 10.5, 10.9, 11.2], "RPBE": [-0.28, 0.42, 8.7, 9.4, 9.9], "bonds_at_the_saddle": "C–O 1.87 Å", "log10_prefactor": 13.1}, {"step": "acac* → CH3C(O)CHC(CH2)O* + H*", "rev-vdW-DF2": [-0.39, 0.64, 7.4, 8.4, 9.1], "r²SCAN+rVV10": [-0.47, 0.56, 8.2, 9.1, 9.7], "optB88-vdW": [-0.38, 0.67, 7.0, 8.1, 8.9], "RPBE": [-0.39, 0.62, 7.5, 8.5, 9.2], "bonds_at_the_saddle": "C–H 1.44 Å", "log10_prefactor": 14.0}], "CO*": [{"step": "CO* → CO(g)", "values": "as above"}, {"step": "CO* → C* + O*", "rev-vdW-DF2": [1.5, 2.81, -17.1, -12.0, -8.4], "r²SCAN+rVV10": [1.54, 3.0, -19.1, -13.7, -9.8], "optB88-vdW": [1.4, 2.82, -17.2, -12.1, -8.5], "RPBE": [2.09, 3.19, -21.1, -15.4, -11.3], "bonds_at_the_saddle": "C–O 1.79 Å", "log10_prefactor": 12.7}], "CH3*": [{"step": "CH3* → CH2* + H*", "values": "as above"}, {"step": "CH3* → CH3(g)", "rev-vdW-DF2": [2.04, 2.04, -4.9, -1.3, 1.1], "r²SCAN+rVV10": [1.93, 1.93, -3.6, -0.3, 2.0], "optB88-vdW": [1.99, 1.99, -4.3, -0.9, 1.5], "RPBE": [1.58, 1.58, 0.1, 2.8, 4.6], "log10_prefactor": 16.6}]}, "the_precursor_alone": {"about": "One dose and purge of the precursor on the clean face at 400 °C, in rev-vdW-DF2's simulation.", "gases_given_off_less_taken_up_per_nm2": {"H2(g)": 4.7, "CO(g)": 3.9, "Ir(acac)(CO)2(g)": -2.0, "CH3C(O)CHCCH2(g)": 0.079}, "left_on_each_nm2": {"O*": 3.8, "CHCCHCC*": 1.9, "Ir*": 0.063}, "one_of_its_routes": "Ir(acac)(CO)2(g) → Ir(s) + CHCCHCC* + 2 CO(g) + 5/2 H2(g) + 2 O*", "steps": [{"step": "Ir(acac)(CO)2(g) → Ir(acac)(CO)2*", "values": "as above"}, {"step": "Ir(acac)(CO)2* → Ir(acac)(CO)* + CO*", "values": "as above"}, {"step": "Ir(acac)(CO)* → Ir(CO)* + acac*", "values": "as above"}, {"step": "acac* → CH3CCHC(CH3)O* + O*", "values": "as above"}, {"step": "CH3CCHC(CH3)O* → CH3CCHCCH3* + O*", "rev-vdW-DF2": [-0.52, 0.48, 7.9, 8.7, 9.3], "r²SCAN+rVV10": [-0.55, 0.54, 7.2, 8.2, 8.9], "optB88-vdW": [-0.64, 0.41, 8.5, 9.3, 9.8], "RPBE": [-0.5, 0.62, 6.3, 7.4, 8.2], "bonds_at_the_saddle": "C–O 1.75 Å", "log10_prefactor": 12.9}, {"step": "CH3CCHCCH3* → CH3CCHCCH2* + H*", "rev-vdW-DF2": [0.3, 1.13, 2.0, 3.8, 5.1], "r²SCAN+rVV10": [0.23, 1.17, 1.6, 3.5, 4.8], "optB88-vdW": [0.42, 1.22, 1.0, 3.0, 4.4], "RPBE": [0.49, 1.3, 0.2, 2.3, 3.8], "bonds_at_the_saddle": "C–H 1.54 Å", "log10_prefactor": 13.7}, {"step": "CH3CCHCCH2* → CH3CCHCCH* + H*", "rev-vdW-DF2": [-0.34, 0.48, 9.0, 9.7, 10.2], "r²SCAN+rVV10": [-0.51, 0.48, 8.9, 9.6, 10.1], "optB88-vdW": [-0.25, 0.51, 8.6, 9.4, 9.9], "RPBE": [-0.24, 0.56, 8.1, 9.0, 9.6], "bonds_at_the_saddle": "C–H 1.55 Å", "log10_prefactor": 13.9}, {"step": "CH3CCHCCH* → CH2CCHCCH* + H*", "rev-vdW-DF2": [0.08, 0.88, 3.6, 5.0, 6.1], "r²SCAN+rVV10": [0.08, 0.93, 3.1, 4.6, 5.7], "optB88-vdW": [0.1, 0.94, 3.0, 4.5, 5.6], "RPBE": [0.25, 1.06, 1.7, 3.4, 4.7], "bonds_at_the_saddle": "C–H 1.52 Å", "log10_prefactor": 12.8}, {"step": "CH2CCHCCH* → CHCCHCCH* + H*", "rev-vdW-DF2": [-0.09, 0.53, 8.7, 9.4, 10.0], "r²SCAN+rVV10": [-0.15, 0.47, 9.3, 10.0, 10.5], "optB88-vdW": [0.01, 0.67, 7.2, 8.3, 9.0], "RPBE": [-0.05, 0.56, 8.4, 9.2, 9.8], "bonds_at_the_saddle": "C–H 1.48 Å", "log10_prefactor": 14.1}, {"step": "CHCCHCCH* → CHCCHCC* + H*", "rev-vdW-DF2": [0.14, 1.25, 1.5, 3.6, 5.2], "r²SCAN+rVV10": [0.01, 1.31, 1.0, 3.2, 4.8], "optB88-vdW": [0.19, 1.23, 1.8, 3.9, 5.3], "RPBE": [0.15, 1.25, 1.5, 3.6, 5.2], "bonds_at_the_saddle": "C–H 1.38 Å", "log10_prefactor": 14.7}, {"step": "Ir(CO)* → Ir* + CO*", "values": "as above"}, {"step": "CO* → CO(g)", "times": "2", "values": "as above"}, {"step": "2 H* → H2*, with no saddle by assumption", "times": "5/2", "values": "as above"}, {"step": "H2* → H2(g)", "times": "5/2", "values": "as above"}, {"step": "Ir* → Ir(s)", "values": "as above"}]}, "by_thermodynamics": {"about": "Each reactant's most favourable overall reaction by itself or with the film, whatever its rate, among the calculated solids and this network's gases, by rev-vdW-DF2's free energy at 300 °C.", "Ir(acac)(CO)2": {"reaction": "8/3 IrAl(s) + Ir(acac)(CO)2(g) → 4/3 Al2O3(s) + 11/3 Ir(s) + 21/4 C(s) + 7/4 CH4(g)", "electronic energy, and free energy at 200, 300 and 400 °C with each gas at 1 bar, in eV": {"rev-vdW-DF2": [-11.32, -10.96, -10.86, -10.76], "r²SCAN+rVV10": [-12.01, -11.65, -11.56, -11.46], "optB88-vdW": [-11.88, -11.52, -11.43, -11.33], "RPBE": [-7.73, -7.38, -7.28, -7.18]}, "agreement": "The functionals agree on the sign at 300 °C, where they differ by up to 4.28 eV, or 42% of its mean size."}, "Al(CH3)3": {"reaction": "1/2 IrAl(s) + Al(CH3)3(g) → 1/2 IrAl3(s) + 3/4 C(s) + 9/4 CH4(g)", "electronic energy, and free energy at 200, 300 and 400 °C with each gas at 1 bar, in eV": {"rev-vdW-DF2": [-1.64, -1.99, -2.07, -2.14], "r²SCAN+rVV10": [-1.73, -2.08, -2.16, -2.23], "optB88-vdW": [-1.52, -1.87, -1.94, -2.01], "RPBE": [-1.53, -1.87, -1.95, -2.02]}, "agreement": "The functionals agree on the sign at 300 °C, where they differ by up to 0.22 eV, or 11% of its mean size."}, "H2": "none"}, "decomposition_in_the_gas": {"method": "Single points in Gaussian bases in our DFT code, on PBE0-D3(BJ) structures, for the single steps that a search with the learned potential OrbMol-v2 found likeliest. Saddles have transition-state theory's rates, and bonds that break without one a ceiling, from rejoining at every collision. The rates are for 10 Pa of the vapour in 100 Pa of N2, and are forward ones alone, so less is lost where the products rejoin. Surfaces, chains and routes of several steps aren't counted, and can be far faster. Against 5 measured rates of silanes' and aluminium alkyls' eliminations at high pressure, the rates were off by a mean factor of 18.1 in ωB97M-V, 19.8 in PBE0-D3(BJ) and 86.0 in r²SCAN-D4. As free-energy barriers, in ωB97M-V, 8 differences between them of over 0.2 eV (0.68 on average) were 29% off, and 100% had the right sign. So ωB97M-V missed our pass mark (tenfold, with differences under 50% off and 85% right in sign). No transition metal's rate was checked, nor the slowing at low pressure. These rates aren't in the simulation.", "Ir(acac)(CO)2": {"fastest_at_400_°C": "Ir(acac)(CO)2 → Ir(acac)(CO) + CO", "log10 of a ceiling on the calculated channels' forward rate per second at 200, 300 and 400 °C": {"ωB97M-V": [-11.7, -6.4, -2.7], "PBE0-D3(BJ)": [-14.8, -9.0, -5.0], "r²SCAN-D4": [-15.8, -9.8, -5.7], "ωB97M(2)": [-13.8, -8.1, -4.2], "CCSD(T)": [-12.9, -7.4, -3.6]}}, "Al(CH3)3": {"fastest_at_400_°C": "Al(CH3)3 → Al(CH3)2 + CH3", "log10 of a ceiling on the calculated channels' forward rate per second at 200, 300 and 400 °C": {"ωB97M-V": [-21.6, -14.8, -9.9], "PBE0-D3(BJ)": [-18.9, -12.6, -8.1], "r²SCAN-D4": [-17.6, -11.4, -7.1], "ωB97M(2)": [-21.1, -14.3, -9.6], "CCSD(T)": [-20.3, -13.7, -9.0]}}, "H2": {"fastest_at_400_°C": "H2 → 2 H", "log10 of a ceiling on the calculated channels' forward rate per second at 200, 300 and 400 °C": {"ωB97M-V": [-39.8, -31.6, -25.8], "PBE0-D3(BJ)": [-38.0, -30.1, -24.5], "r²SCAN-D4": [-39.4, -31.3, -25.6], "ωB97M(2)": [-39.8, -31.6, -25.8], "CCSD(T)": [-40.2, -31.9, -26.1]}}}}, "simulated_growth": {"about": "Simulated every 25 °C. Growth is the metal's atoms a nm² in the last cycle, and counts from 0.15. It's unlimited, as in chemical vapour deposition, if it's over 30 or if a dose of the precursor by itself still deposits over a quarter as much after 200 to 1,900 s of it, on the shared steps, which lack any traps or routes that this cycle's add. That deposit may then still be changing, by tenfold or more. What one reactant deposits otherwise is named at about that share, and etching is a net loss of the metal. Such rates assume an endless supply of gas. Self-limited growth needn't be saturated, since the cycle may clear the residues that stop a reactant by itself. A window is where growth is self-limited, the metal's share of the deposit is within 9 at.% of the film's, the precursor doesn't go on depositing with its residues, and no foreign solid is named. One is named only if it's favoured at the end of every dose (in unlimited growth, of the precursor's), among the elements and the incomplete set of compounds, nearly all binary, that were calculated. The face also has to hold over one atom a nm² of each of its foreign elements, even if only in whole ligands, so a solid may be favoured within a window too. Of several, the one that gains most for each of its atoms is named, though another may be more stable. All four functionals put every checked deposition from a halide, a carbonyl or RuO4 too far uphill, by about half of its enthalpy's mean size, so a lack of growth, or etching, may be false even where they agree.", "doubt": "Any metal from the precursor by itself grows at this compound face's rates, though it would soon cover the face, so such growth may be false. The precursor's carbon has no sink in the model's main runs, so any that stays shuts the face, and limits the growth by assumption. A lack of deposition by the precursor alone, or a window's upper end, is therefore no sign that it's stable. In the other limit, if its carbon can also become graphite with no barrier, which may be too easy, the precursor alone still stops up to 650 °C in rev-vdW-DF2. Other residues, or fragments that don't reach bare C, can still shut the face, so that is no sign of stability either.", "rev-vdW-DF2": {"outcomes": {"50 to 175 °C": "no growth of IrAl, with solid Al2O3 favoured", "200 °C": "no growth of IrAl", "225 to 250 °C": "no growth of IrAl, with solid C favoured", "275 to 325 °C": "growth, off the film's composition, with solid C favoured; the co-reactant by itself, from the clean face, goes on depositing its own metal", "350 °C": "growth, off the film's composition, with solid Al4C3 favoured; the co-reactant by itself, from the clean face, goes on depositing its own metal", "375 to 500 °C": "the cycles deposit an excess of the co-reactant's metal, off the film's composition, with solid Al4C3 favoured; the co-reactant by itself, from the clean face, goes on depositing its own metal", "525 to 575 °C": "the cycles deposit an excess of the co-reactant's metal, off the film's composition; the co-reactant by itself, from the clean face, goes on depositing its own metal", "600 to 650 °C": "the cycles deposit an excess of the co-reactant's metal, off the film's composition; a dose converts or removes nearly all of the main solid within reach, so the amounts may depend on that assumed depth; the co-reactant by itself, from the clean face, goes on depositing its own metal"}, "°C": [100, 150, 200, 250, 300, 350, 400], "Ir in a cycle": [0, 0.0056, 0.029, 0.091, 1.6, 0.62, 0.28], "Al in a cycle": [0, 0, 0.029, 0.51, 3.8, 15, 78], "Ir from the precursor alone, with no sink for its carbon": [0.0086, 0, 0, 0, 0, 0, 0], "Ir from the precursor alone, if its residues can form solids, and its carbon graphite, with no barrier": [0.0086, 0, 0, 0, 0, 0, 0], "atoms from Al(CH3)3 alone, in one dose after a long exposure of the clean face": [0, 0, 0, 0.075, 1.2, 6.5, 36], "still_changing_in_the_last_cycle": "200 and 250 °C", "C left in broken ligands by its first dose": [6.8, 6.9, 10, 9.8, 9.3, 9.3, 9.4], "at_250_°C_where_the_cycles_give_no_growth": {"left_on_each_nm2": {"Al*": 16, "Al(CH3)*": 6.4, "CHCCHCC*": 3.3, "O*": 0.28}, "most_limiting_step": "AlH(CH3)* → AlH* + CH3*, in the dose and purge of H2. Its barrier on the bare face is 1.44 eV. Made ten times faster both ways, it raises the growth a few cycles later from 0.091 to 0.44, the most of 48 tried that pile up no residue. Over the last 20 of 200 more cycles the mean growth is 0.65 with that haste, and 0.091 without."}}, "r²SCAN+rVV10": {"outcomes": {"50 to 225 °C": "no growth of IrAl, with solid Al2O3 favoured", "250 to 275 °C": "no growth of IrAl", "300 to 325 °C": "self-limited growth, off the film's composition, with solid C favoured", "350 °C": "self-limited growth, off the film's composition", "375 °C": "growth, off the film's composition; the co-reactant by itself, from the clean face, goes on depositing its own metal", "400 °C": "growth, off the film's composition, with solid Al4C3 favoured; the co-reactant by itself, from the clean face, goes on depositing its own metal", "425 °C": "the cycles deposit an excess of the co-reactant's metal, with solid Al4C3 favoured; the co-reactant by itself, from the clean face, goes on depositing its own metal", "450 °C": "the cycles deposit an excess of the co-reactant's metal; the co-reactant by itself, from the clean face, goes on depositing its own metal", "475 to 525 °C": "the cycles deposit an excess of the co-reactant's metal, off the film's composition, with solid Al4C3 favoured; the co-reactant by itself, from the clean face, goes on depositing its own metal", "550 to 650 °C": "the cycles deposit an excess of the co-reactant's metal, off the film's composition; the co-reactant by itself, from the clean face, goes on depositing its own metal"}, "°C": [100, 150, 200, 250, 300, 350, 400], "Ir in a cycle": [0, 0, 0.0063, 0.029, 0.37, 2.6, 0.55], "Al in a cycle": [0, 0, 0.0054, 0.15, 1.2, 4.3, 4.0], "Ir from the precursor alone, with no sink for its carbon": [0, 0, 0, 0, 0, 0, 0], "Ir from the precursor alone, if its residues can form solids, and its carbon graphite, with no barrier": [0, 0, 0, 0, 0, 0, 0], "atoms from Al(CH3)3 alone, in one dose after a long exposure of the clean face": [0, 0, 0, 0, 0, 0.15, 1.5], "still_changing_in_the_last_cycle": "225 to 275 °C", "C left in broken ligands by its first dose": [8.2, 8.1, 9.2, 11, 11, 11, 10], "at_275_°C_where_the_cycles_give_no_growth": {"left_on_each_nm2": {"Al*": 16, "Al(CH3)*": 6.8, "CHCCHCC*": 3.4, "H*": 0.36}, "most_limiting_step": "CH* + O* → HCO*, in the dose and purge of Al(CH3)3. Its barrier on the bare face is 1.15 eV. Made ten times faster both ways, it raises the growth a few cycles later from 0.058 to 0.095, the most of 40 tried that pile up no residue. Over the last 20 of 200 more cycles the mean growth is 0.096 with that haste, and 0.057 without."}}, "optB88-vdW": {"°C": [100, 150, 200, 250, 300, 350, 400], "Ir in a cycle": [0.014, 0.023, 0.12, 0.15, 0.7, 0.46, 0.55], "Al in a cycle": [0, 0, 0.031, 0.36, 2.1, 8.6, 12], "Ir from the precursor alone, with no sink for its carbon": [0.0085, 0, 0, 0, 0, 0, 0], "Ir from the precursor alone, if its residues can form solids, and its carbon graphite, with no barrier": [0.0085, 0, 0, 0, 0, 0, 0], "atoms from Al(CH3)3 alone, in one dose after a long exposure of the clean face": [0, 0, 0, 0.04, 0.013, 0.1, 0.64], "still_changing_in_the_last_cycle": "100 °C", "C left in broken ligands by its first dose": [6.2, 6.8, 10, 9.9, 9.7, 9.7, 9.6], "at_225_°C_where_the_cycles_give_no_growth": {"left_on_each_nm2": {"Al(CH3)*": 6.7, "O*": 6.3, "CHCCHCC*": 0.64}}}, "RPBE": {"outcomes": {"50 to 200 °C": "no growth of IrAl, with solid Al2O3 favoured", "225 to 300 °C": "self-limited growth, off the film's composition, with solid Al2O3 favoured", "325 to 375 °C": "self-limited growth, off the film's composition, with solid C favoured", "400 °C": "self-limited growth, with solid C favoured", "425 °C": "growth, off the film's composition, with solid C favoured; the co-reactant by itself, from the clean face, goes on depositing its own metal", "450 °C": "growth, off the film's composition, with solid C favoured; a dose converts or removes nearly all of the main solid within reach, so the amounts may depend on that assumed depth; the co-reactant by itself, from the clean face, goes on depositing its own metal", "475 °C": "growth, off the film's composition; the co-reactant by itself, from the clean face, goes on depositing its own metal", "500 °C": "growth, off the film's composition; a dose converts or removes nearly all of the main solid within reach, so the amounts may depend on that assumed depth; the co-reactant by itself, from the clean face, goes on depositing its own metal", "525 °C": "the cycles deposit an excess of the co-reactant's metal, off the film's composition; the co-reactant by itself, from the clean face, goes on depositing its own metal", "550 to 600 °C": "the cycles deposit an excess of the co-reactant's metal, off the film's composition; a dose converts or removes nearly all of the main solid within reach, so the amounts may depend on that assumed depth; the co-reactant by itself, from the clean face, goes on depositing its own metal", "625 to 650 °C": "growth, off the film's composition; a dose converts or removes nearly all of the main solid within reach, so the amounts may depend on that assumed depth; the co-reactant by itself, from the clean face, goes on depositing its own metal"}, "°C": [100, 150, 200, 250, 300, 350, 400], "Ir in a cycle": [0, 0.0075, 0.12, 0.71, 1.6, 2.1, 2.3], "Al in a cycle": [0, 0, 0, 0, 0.0088, 0.15, 1.8], "Ir from the precursor alone, with no sink for its carbon": [0.011, 0.0068, 0, 0, 0, 0, 0], "Ir from the precursor alone, if its residues can form solids, and its carbon graphite, with no barrier": [0.011, 0.0068, 0, 0, 0, 0, 0], "atoms from Al(CH3)3 alone, in one dose after a long exposure of the clean face": [0, 0, 0, 0, 0, 0.05, 0.54], "earlier_cycles_that_did_grow_where_the_last_doesn't,_if_ten_or_more": {"200 °C": 11}, "C left in broken ligands by its first dose": [5.9, 4.7, 5.3, 8.8, 9.1, 8.8, 7.6], "at_200_°C_where_the_cycles_give_no_growth": {"left_on_each_nm2": {"O*": 7.1, "Al(CH3)*": 6.0}, "most_limiting_step": "H* + O* → OH*, in the dose and purge of H2. Its barrier on the bare face is 1.26 eV. Made ten times faster both ways, it raises the growth a few cycles later from 0.12 to 0.2, the most of 20 tried that pile up no residue. Over the last 20 of 200 more cycles the mean growth is 0.21 with that haste, and 0.12 without."}}, "rev-vdW-DF2, if every adsorbate crowds every other": {"50 °C": "no growth of IrAl, with solid Al2O3 favoured", "75 to 250 °C": "no growth of IrAl", "275 to 300 °C": "no growth of IrAl, with solid C favoured", "325 °C": "self-limited growth, with solid C favoured", "350 to 425 °C": "self-limited growth, off the film's composition, with solid C favoured", "450 °C": "growth, off the film's composition, with solid C favoured; a dose converts or removes nearly all of the main solid within reach, so the amounts may depend on that assumed depth; the co-reactant by itself, from the clean face, goes on depositing its own metal", "475 °C": "growth, off the film's composition; the co-reactant by itself, from the clean face, goes on depositing its own metal", "500 to 550 °C": "the cycles deposit an excess of the co-reactant's metal; the co-reactant by itself, from the clean face, goes on depositing its own metal", "575 to 650 °C": "the cycles deposit an excess of the co-reactant's metal"}}, "one_simulated_cycle": {"about": "Cycle 100 of rev-vdW-DF2's simulation at 275 °C, on each nm². Only the largest amounts are given.", "doses": [{"dose": "Ir(acac)(CO)2", "gases_given_off_less_taken_up": {"CO(g)": 1.2, "Ir(acac)(CO)2(g)": -0.59, "H2(g)": 0.57, "C2H2(g)": 0.0092, "CH3CCH(g)": 0.0092}, "left_after_its_purge": {"Al*": 6.8, "Al(CH3)*": 4.8, "CHCCHCC*": 3.4, "Al(acac)*": 0.47, "O*": 0.24}, "change_in_solids": {"IrAl3(s)": 0.41, "IrAl(s)": 0.17}}, {"dose": "Al(CH3)3", "gases_given_off_less_taken_up": {"H2(g)": 4.4, "Al(CH3)3(g)": -2.2, "C2H2(g)": 2.0, "AlH2(acac)(g)": 0.47, "CO(g)": 0.17, "CH3CCH(g)": 0.05, "CH4(g)": 0.018}, "left_after_its_purge": {"Al*": 6.9, "Al(CH3)*": 6.8, "CHCCHCC*": 3.5, "CH2CC*": 0.089, "O*": 0.073}, "change_in_solids": {"IrAl(s)": -0.039, "IrAl3(s)": 0.038}}, {"dose": "H2", "gases_given_off_less_taken_up": {"CH4(g)": 1.9, "H2(g)": -1.6, "CH3CHCH2(g)": 0.12, "CH3CHCHCCH(g)": 0.11, "H2O(g)": 0.013, "C2H4(g)": 0.0057}, "left_after_its_purge": {"Al*": 8.1, "Al(CH3)*": 4.9, "CHCCHCC*": 3.3, "AlH*": 0.49, "O*": 0.059}, "change_in_solids": {"IrAl(s)": -0.12, "IrAl3(s)": 0.11}}], "atoms_still_piling_up_in_each_cycle": {"Al": 0.015}}, "simulated_window_up_to_400_°C": {"rev-vdW-DF2": "none", "r²SCAN+rVV10": "none", "optB88-vdW": "none", "RPBE": "none", "agreement": "No functional has one.", "rev-vdW-DF2, if every adsorbate crowds every other": "none", "rev-vdW-DF2, if the steps whose tops weren't found have no barrier": "none", "self-limited growth, without the window's other conditions": {"rev-vdW-DF2": "none", "r²SCAN+rVV10": "300 to 350 °C", "optB88-vdW": "250 to 350 °C", "RPBE": "225 to 400 °C"}}}